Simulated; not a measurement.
{"formula": "Cd(OH)2", "space_group": "Cm", "property": "refractive index and optical absorption", "method": {"name": "r²SCAN by independent particles, moved to HSE06's gap, without excitons, local fields, phonons or spin–orbit coupling", "program": "dft", "known_error": "In our tests on 54 crystals with direct gaps over 1.2 eV, it missed the refractive index measured below the gap by 3% on average, while Abbe numbers were about a quarter too high, and absorption near the edge was often only half the measured."}, "notes": ["The onsets share the error of HSE06's gap. In our tests on 31 oxides and halides of Zn, Cd, Ga, In, Ge, Sn or Sb, HSE06's gap was nearly always narrower than the measured one, by 0.55 eV on average.", "The remaining notes are on the crystal's structure and ground state.", "The gap of an oxide of Zn, Cd, In or tetravalent Sn in r²SCAN is often half the real one."], "caution": "The crystal's structure or ground state is in some doubt; see the notes after the results.", "values": {"refractive_index_at_long_wavelengths": 1.74, "electronic_permittivity": 3.03, "refractive_index_at_589_nm": 1.77, "refractive_index_at_589_nm_by_polarisation": {"perpendicular to the bc plane": 1.76, "along b": 1.77, "along c": 1.78}, "birefringence_at_long_wavelengths": 0.011, "birefringence_at_589_nm": 0.013, "abbe_number": 35, "onset_of_direct_absorption_at_1_per_μm_eV": 4.19, "onset_above_band_gap_eV": 0.76, "onset_of_direct_absorption_at_10_per_μm_eV": 4.97, "direct_absorption_at_589_nm_per_μm": 0, "efficiency_of_an_ideal_solar_cell_0.5_μm_thick_by_direct_absorption_percent": 0.2}, "measured": ["Measured on Cd(OH)2 (P-3m1): refractive index 1.7 (at 589 nm, least principal value).", "Measured on Cd(OH)2 (P-3m1): refractive index 1.802 (at 589 nm, in the basal plane).", "Measured on Cd(OH)2 (P-3m1): refractive index 1.7 (at 589 nm, along c)."], "structure": {"cell": {"a": 6.721, "b": 10.226, "c": 3.428, "beta": 122.06}, "sites": [["Cd", "4b", 0, 0.1529, 0], ["O", "2a", 0.1119, 0, 0.6022], ["O", "2a", 0.688, 0, 0.6288], ["O", "4b", 0.3821, 0.2194, 0.3792], ["H", "2a", 0.2813, 0, 0.7776], ["H", "2a", 0.6747, 0, 0.3335], ["H", "4b", 0.4813, 0.141, 0.4766]], "relaxed_in": "r²SCAN", "starting_structure": "a calculated one from the Materials Project"}, "ground_state": {"method": "r²SCAN", "program": "dft", "energy_above_hull_meV_per_atom": 0, "magnetic_order": "none"}, "notes_on_the_results": {"notes": ["Every transition is moved up by 1.14 eV, which makes the least direct gap 3.54 eV, as in HSE06. The band gap in HSE06 is 3.43 eV, and without phonons nothing is absorbed between the two.", "The transition across r²SCAN's least direct gap, at Γ, is weak: its Kane energy 2|p|²/m is 0.11 eV, as a mean over polarisations. The first transition at that point whose mean Kane energy is 1 eV or more lies 1.06 eV higher.", "Direct absorption that is under 1 per μm, but can still matter in a thick piece, begins at the least direct gap of 3.54 eV.", "Some polarisation reaches 1 per μm at 4.02 eV, and at 4.43 eV all of them do, a spread of 0.41 eV. The first polarisation lies at 61° from a and the last along b, 90° apart.", "Up to 11 eV, the mean ε₂, smoothed, has a peak of 2.4 at 9.0 eV.", "The remaining notes are on the crystal's structure and ground state.", "The crystal's relaxation moved far from the starting structure."]}, "run_times": {"this_property": ["HSE06 single point with band energies (10 atoms, 105 k-points, bands at 6 k-points): 26 s on 16 vCPUs (AMD EPYC).", "r²SCAN single point with independent-particle optics, 2 runs (10 atoms, 200 k-points): 14 s (1 k-point for the optics, 14 empty bands) and 3.4 min (25 empty bands) on 4 vCPUs (AMD EPYC).", "Together these used 22 vCPU-minutes."]}}